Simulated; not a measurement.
{"formula": "NiRu2", "space_group": "C2/c", "property": "Mössbauer parameters", "of": {"nucleus": "99Ru"}, "method": {"name": "r²SCAN", "program": "dft", "known_error": "In our tests its isomer shifts missed 11 measured ones by 0.06 mm/s on average, of a range of 1.9."}, "notes": ["The parameters are for atoms at rest. Velocities are for the γ ray of 89.4 keV. The coupling is eQVzz, for the excited level's tabulated quadrupole moment Q of +231 mb (Stone, IAEA, INDC(NDS)-0833, 2021).", "The hyperfine field rests on the calculated magnetic order, leaves out its orbital and dipolar parts, which can be as large, and isn't given as a value. In our tests on two oxides, with parallel spins, it was 0.9 and 2.9 times the measured one.", "The isomer shift is against Ru metal, from the density at the nucleus by a straight line that is fitted to the measured shifts of 11 sites. Four of those are complex ions, which we calculated in salts of our own choice. We haven't compared this nucleus's calculated couplings with measured ones.", "The gradients are those of the magnetic state, whose order, uneven filling of the orbitals or slight distortion can give a site a gradient or an asymmetry that the structure's symmetry forbids."], "caution": "The crystal's structure or ground state is in some doubt; see the notes after the results.", "values": {"sites": {"Ru": {"isomer_shift_mm_per_s": 0.04, "quadrupole_coupling_mm_per_s": -0.24, "Vzz_1e21_V_per_m2": -3.05, "asymmetry": 0.43, "Vzz_axis": "along c", "contact_hyperfine_field_T": null}}}, "structure": {"cell": {"a": 7.854, "b": 4.537, "c": 5.034, "beta": 122.99}, "sites": [["Ni", "4e", 0, 0.083, 0.25], ["Ru", "8f", 0.1694, 0.4138, 0.7501]], "relaxed_in": "r²SCAN", "starting_structure": "a calculated one from the Alexandria database"}, "ground_state": {"method": "r²SCAN", "program": "dft", "energy_above_hull_meV_per_atom": 68, "magnetic_order": "ferromagnetic", "kind_of_order_is_decided_in_this_method": false}, "notes_on_the_results": {"notes": ["At Ru the calculation gives a contact hyperfine field of −2.1 T, counted as positive along the crystal's net spin moment.", "By Löwdin's projections, Ru's d orbitals hold 7.25 electrons, and dxy + dx²−y² − (dxz + dyz)/2 − dz² is −0.02, with z along the axis of Vzz. These counts move charge from anions to cations, so they compare only between sites with like neighbours, and to about 0.03 electron. A positive imbalance makes Vzz more positive, but uneven p orbitals, which aren't counted, often outweigh it.", "The remaining notes are on the crystal's structure and ground state.", "The magnetic order is undecided, since the lowest states are too close to rank with confidence. DFT often gives a metal weak moments that the real one lacks, so this one's may not be real."]}, "run_times": {"this_property": ["r²SCAN single point with electric field gradients, 2 runs (6 atoms, spin-polarised): 69 s (2,548 k-points) and 4.0 min (5,184 k-points) on 16 vCPUs (Intel Xeon).", "r²SCAN single point (6 atoms, 1,152 k-points, spin-polarised): 76 s on 16 vCPUs (Intel Xeon).", "Together these used 1.7 vCPU-hours."]}}